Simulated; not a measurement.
{"formula": "YbAg3Cl6", "space_group": "P-1", "property": "relaxed structure and formation energy", "method": {"name": "r²SCAN+rVV10", "program": "dft", "known_error": "On compounds with a large volume per atom in our tests, it missed measured formation enthalpies by 0.06 eV per atom and volumes by 1.7% on average. Its competing phases and elements may have used any of our builds. Put on one zero, their energies agreed within 0.13 meV per atom in nine of ten, but about one magnetic run in fifty ended in another state."}, "notes": ["The values with spin–orbit coupling rest on a further run, with no atom moved and the spins started along c. All the others leave it out.", "The hull is built from a list of measured and predicted phases of these elements, in the same method. Most of those were relaxed by a learned potential and then loosely by DFT, which in a few left the potential's cell as it was.", "In our tests the cohesive energies of 22 transition metals missed by 0.4 eV per atom on average, and a compound carries its elements' errors in proportion.", "A label such as Ag1 counts that element's sites, in the structure's order.", "The formation energy is relative to fcc Ag, fcc Yb and Cl₂ molecules.", "r²SCAN binds trivalent Yb too weakly, by about 0.6 eV for each Yb atom beyond its usual error, and divalent YbCl₂ by 0.4, in our tests against measurement. It also puts Yb's filled 4f levels too high, which narrows the gap of a compound of divalent Yb or closes it.", "Its gap is called direct or indirect in the zone of the magnetic cell, which is twice as large as the crystal's primitive cell and folds its bands.", "Beside the open 4f shell of trivalent Ce, Eu or Yb, the gap in r²SCAN+rVV10 usually opens at the 4f levels, and was 4 to 8 times too narrow in our tests on five oxides.", "r²SCAN+rVV10 can choose the wrong magnetic order, or give one to a crystal that really has none."], "values": {"formation_energy_eV_per_atom": -1.36, "energy_above_hull_meV_per_atom": 4, "cohesive_energy_eV_per_atom": 3.32, "band_gap_eV": 0.13, "gap_is_direct": false, "least_direct_gap_eV": 0.19, "density_g_per_cm3": 4.88, "volume_Å3_per_atom": 24.15, "magnetic_order": "antiferromagnetic", "kind_of_order_is_decided_in_this_method": true, "net_moment_μB_per_formula_unit": 0.0, "formation_energy_with_spin_orbit_eV_per_atom": -1.366, "band_gap_with_spin_orbit_eV": 0.14, "dimensions_of_bonding": 3, "is_polar": false, "nearest_neighbours_Å": {"Ag–Cl": 2.6, "Yb–Cl": 2.61}, "neighbours": {"Ag1": "6 Cl (2 at 2.66, 2 at 2.71 and 2 at 2.73 Å) [AgCl₆ octahedron]", "Ag2": "6 Cl at 2.60 to 2.97 Å [AgCl₆ octahedron, uneven bonds, angles 77 to 107°]", "Yb": "6 Cl (4 at 2.61 and 2 at 2.62 Å) [YbCl₆ octahedron]", "Cl1": "1 Yb at 2.61 Å and 3 Ag (1 at 2.63, 1 at 2.66 and 1 at 2.97 Å)", "Cl2": "3 Ag (1 at 2.60, 1 at 2.71 and 1 at 2.95 Å) and 1 Yb at 2.62 Å", "Cl3": "1 Yb at 2.61 Å and 3 Ag (1 at 2.63, 1 at 2.73 and 1 at 2.85 Å)"}, "shortest_distances_of_other_pairs_Å": {"Ag–Yb": 3.55, "Ag–Ag": 3.92}, "lowest_mixture_of_other_formulas": [{"formula": "AgCl", "space_group": "Fm-3m", "share_of_atoms": 0.6, "formation_energy_eV_per_atom": -0.673, "structure_is_from": "the Materials Project"}, {"formula": "YbCl3", "space_group": "C2/m", "share_of_atoms": 0.4, "formation_energy_eV_per_atom": -2.401, "structure_is_by_analogy": true}], "energy_above_that_mixture_meV_per_atom": 4}, "structure": {"cell": {"a": 6.782, "b": 6.743, "c": 7.159, "alpha": 63.16, "beta": 90.77, "gamma": 60.27}, "sites": [["Ag", "1a", 0, 0, 0], ["Ag", "2i", 0.307, 0.3907, 0.9162], ["Yb", "1f", 0.5, 0, 0.5], ["Cl", "2i", 0.1104, 0.149, 0.2487], ["Cl", "2i", 0.2609, 0.1369, 0.7524], ["Cl", "2i", 0.3973, 0.4857, 0.2472]], "relaxed_in": "r²SCAN+rVV10", "before_relaxation": {"source": "a calculated one from the Alexandria database", "space_group": "P-1", "cell": {"a": 6.755, "b": 6.853, "c": 7.186, "alpha": 64.24, "beta": 89.35, "gamma": 63.39}, "sites": [["Ag", "1a", 0, 0, 0], ["Ag", "2i", 0.3027, 0.3887, 0.9325], ["Yb", "1f", 0.5, 0, 0.5], ["Cl", "2i", 0.1131, 0.1605, 0.2277], ["Cl", "2i", 0.2407, 0.1585, 0.7542], ["Cl", "2i", 0.4139, 0.4738, 0.2397]]}}, "notes_on_the_results": {"notes": ["DFT reaches this structure both by itself and after a learned potential has taken the relaxation's first steps. No distortion of lower symmetry was looked for, except any that an order of spins or orbitals brings, so the crystal may be unstable against one.", "Through its 6 Cl, Ag1 shares edges with 6 Ag, and corners with 6 Yb. Through its 6 Cl, Ag2 shares a face with 1 Yb, edges with 6 Ag, and corners with 3 Yb. Through its 6 Cl, Yb shares faces with 2 Ag, and corners with 12 Ag.", "Another structure of this formula, one built by analogy in space group R-3, lies 1 meV per atom above the crystal, which counts as a tie, and has nearly the same volume.", "Spin–orbit coupling changes the gap by at most a third, and on average narrows the direct gaps by under a third of the least one, so the bands are taken not to be inverted by it."]}, "run_times": {"relaxation_and_ground_state": ["The learned potential PET-MAD, first guess at the structure, which DFT may not use (10 atoms): 14 s on 4 vCPUs (AMD EPYC).", "r²SCAN+rVV10 single point, 27 runs: from 9 s (10 atoms, 5×5×5 k-mesh, spin-polarised, light settings) to 99 s (20 atoms, 192 k-points, spin-polarised) on 16 vCPUs, summing to 12 min.", "r²SCAN+rVV10 relaxation, 5 runs (10 atoms, spin-polarised): from 20 s (4×4×4 k-mesh, 2 steps) to 93 s (180 k-points, 8 steps) on 16 vCPUs (Intel Xeon), summing to 3.9 min.", "r²SCAN+rVV10 single point with band energies, 3 runs (20 atoms, spin-polarised): from 41 s (24 k-points, bands at 11 k-points) to 3.2 min (192 k-points, bands at 152 k-points) on 16 vCPUs, summing to 4.9 min.", "r²SCAN+rVV10+SOC single point with band energies, 2 runs (20 atoms, 24 k-points): 55 s (bands at 11 k-points) and 2.1 min (with a search for the band edges over many further k-points) on 16 vCPUs (Intel Xeon).", "Together these used 6.3 vCPU-hours."]}}